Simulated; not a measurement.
{"material": "amorphous SiO₂/largely crystalline HfO₂ with an oxide layer of 50% La and 50% Ra", "family": "dipole layers between amorphous silica and largely crystalline hafnia", "design": {"dopant": "La", "codopant": "Ra", "share": 50}, "added_cations_1e14_per_cm2": {"La": 3.63, "Ra": 3.63}, "method": "Learned potentials made this structure. NEP89 quenched the two films, and PET-MAD relaxed them, and then, with every mass set to 25 u, melted the middle of the stack at 5000 K, held it at 3200 K for 4.5 ps, cooled it to 1400 K in 9 ps and then to 100 K, and relaxed it. r²SCAN at 500 eV (PAW, Γ point, dipole correction) then relaxed it for up to 12 steps, towards 0.12 eV/Å. Atoms tagged 0 stayed where the potentials put them, and those tagged 2 moved as one body. The undoped stacks' and crystalline oxides' values were calculated beforehand in the DFT code, with the same PAW files. A threshold shift is the vacuum step of a blank, which is the same stack with a layer of HfO₂, less this stack's.", "check_against_measurements": "This method missed its check: for six elements, differences between mean shifts were 0.32 V off, where 0.25 was allowed and predicting no change gives 0.44. That supports a large change's direction, and not its size. The other quantities are unchecked. No measured shift was compared for Ra.", "limits": "There is no silicon channel, gate metal or fixed charge, and the layer was put at the interface by hand. The potentials have no explicit long-range electrostatics. PET-MAD's energies favour large dipoles more than r²SCAN's do, so it probably exaggerates differences between layers. The slab's free faces can set its gap. The melt's height is fixed by an assumed volume for each oxide, which the added thickness mostly repeats.", "note": "This is one small glass. Its step scatters from glass to glass by 0.6 to 1.2 V, depending on the layer, so only the mean of many is a prediction. A state's shares are as the DFT code divides it among the atoms, and another division would give other shares.", "zero_of_the_shifts": "The blank only adds HfO₂ to HfO₂, which should shift nothing, yet its vacuum step lies 0.26 ± 0.05 V from that of the stack with no layer, for an unknown cause. So the zero of these shifts is unsure by about that much, and those from the blank were mostly more negative than the measured ones.", "threshold_shift_of_all_cells_V": {"mean": -1.103, "standard_error": 0.084, "cells": 127, "mean_from_the_stack_with_no_layer": -0.842}, "r2SCAN": {"vacuum_step_hafnia_less_silica_eV": 0.252, "slab_gap_eV": 3.111, "highest_filled_state_shares": {"Si": 0.0, "O": 0.95, "Hf": 0.05, "Ra": 0.01, "La": 0.0}, "lowest_empty_state_shares": {"Si": 0.04, "O": 0.14, "Hf": 0.0, "Ra": 0.0, "La": 0.81}, "threshold_shift_V": -2.035, "largest_force_left_eV_per_angstrom": 0.877, "dopants": {"La": {"effective_coordination_number": 4.22, "oxygen_bond_angstrom": 2.341, "share_of_its_oxygens_on_Si": 0.73, "share_of_its_oxygens_on_Hf": 0.33}, "Ra": {"effective_coordination_number": 6.16, "oxygen_bond_angstrom": 2.803, "share_of_its_oxygens_on_Si": 0.28, "share_of_its_oxygens_on_Hf": 0.84}}, "Si_O_Si_bridges": 42, "oxygens_on_one_Si": 12, "O_O_bonds": 0}, "structure_from_the_learned_potentials": {"cell_angstrom": [10.5, 10.5, 30.0], "elements": "Si Si Si O O Si O Si O O O O O Si O Si O Si O O O Si O O Si O O O O O Si Si Si O Si Si O Si O O O O Si O Si O O O O O Si Si O O O Si Si O O O Si O O Si O O O O O O O O O O Hf O Hf Hf Hf O O Hf O O O O O O Hf Hf O Hf Hf O O Hf Hf O O Hf Hf Hf O O O Hf O Hf O Hf Hf O O O O O Hf O O Hf O O O O O O O O O O Hf O O O O O Hf O O Hf O O O Hf O O O Ra O O Ra O La La Ra La Ra La O O O O", "tags": "011111111000010101011101111100100011001111100111110000000001000010010111211122221121122112212122121221212111221211121122111121211211222121222221111111111111111111", "positions_angstrom": [[6.223, 4.49, 6.622], [5.922, 4.417, 9.662], [8.452, 3.744, 11.288], [3.981, 2.543, 12.427], [6.616, 6.969, 12.751], [1.489, 5.624, 10.812], [1.063, 4.926, 9.391], [0.163, 8.055, 13.145], [8.394, 4.989, 12.297], [4.187, 0.811, 5.971], [7.568, 8.087, 6.073], [6.368, 3.982, 8.15], [7.666, 4.291, 5.874], [4.777, 8.604, 16.022], [9.73, 7.758, 7.554], [4.743, 1.102, 12.124], [4.166, 2.169, 8.165], [7.766, 1.097, 12.161], [9.373, 4.705, 7.808], [0.631, 3.377, 17.697], [1.476, 7.283, 13.654], [9.868, 0.292, 14.124], [4.89, 8.663, 6.426], [2.768, 4.878, 11.626], [8.102, 6.594, 12.271], [7.029, 3.678, 10.567], [4.095, 10.425, 12.985], [6.42, 8.979, 10.57], [3.679, 10.112, 8.265], [10.27, 10.38, 7.282], [7.155, 10.122, 9.544], [9.988, 9.17, 8.295], [6.169, 7.696, 6.882], [6.127, 0.39, 8.446], [6.713, 7.407, 10.013], [3.352, 3.422, 11.158], [9.416, 6.224, 5.524], [9.2, 7.764, 6.019], [9.61, 3.383, 10.152], [2.124, 2.531, 10.643], [0.148, 5.633, 15.948], [0.216, 8.65, 11.584], [1.473, 8.635, 10.466], [8.571, 9.499, 8.972], [10.389, 3.931, 8.821], [5.836, 6.017, 10.051], [7.764, 0.728, 10.583], [4.511, 3.802, 10.109], [0.344, 5.516, 11.884], [8.158, 7.026, 10.661], [9.216, 4.729, 6.178], [3.746, 9.859, 6.644], [6.428, 7.874, 8.505], [5.076, 3.48, 6.016], [2.205, 9.547, 6.104], [0.645, 10.102, 5.948], [0.906, 2.618, 6.279], [0.977, 9.071, 8.916], [0.717, 1.18, 5.476], [2.081, 7.132, 10.478], [3.995, 2.358, 6.545], [5.842, 6.102, 6.583], [2.51, 2.918, 6.153], [4.596, 0.791, 8.928], [4.668, 0.908, 10.521], [0.59, 2.769, 7.899], [10.373, 3.712, 5.602], [2.274, 9.923, 10.944], [10.183, 8.895, 5.253], [9.214, 7.285, 13.241], [6.266, 1.279, 12.66], [4.077, 7.282, 15.376], [9.774, 4.723, 22.925], [8.019, 0.521, 21.065], [9.801, 4.836, 17.599], [5.452, 8.701, 17.486], [1.025, 0.588, 23.218], [6.274, 8.496, 24.315], [2.77, 3.25, 24.317], [6.274, 9.97, 22.925], [8.645, 3.338, 16.953], [9.798, 3.109, 20.79], [6.273, 1.998, 22.732], [2.827, 1.433, 18.719], [3.409, 9.369, 19.524], [4.522, 1.953, 24.69], [1.024, 1.958, 24.69], [1.431, 3.4, 20.616], [6.409, 4.799, 20.389], [9.773, 3.252, 24.317], [2.775, 9.973, 22.931], [9.702, 6.832, 20.296], [6.27, 3.249, 24.316], [6.573, 5.808, 18.756], [1.024, 7.206, 24.69], [9.777, 8.501, 24.319], [2.537, 2.901, 17.224], [2.774, 2.0, 22.732], [4.612, 5.841, 21.059], [4.523, 0.586, 23.216], [4.521, 5.835, 23.21], [9.748, 10.238, 20.078], [6.277, 7.247, 22.728], [6.183, 3.148, 19.189], [8.019, 1.954, 24.688], [9.968, 1.631, 17.253], [9.769, 6.837, 18.228], [2.758, 1.796, 20.676], [8.024, 7.203, 24.684], [1.023, 5.84, 23.214], [6.382, 1.678, 20.522], [1.02, 4.4, 24.743], [9.657, 1.796, 19.348], [9.783, 10.213, 18.043], [4.577, 0.782, 21.139], [4.522, 4.394, 24.738], [4.276, 0.114, 18.087], [1.15, 6.132, 21.103], [9.78, 2.002, 22.733], [2.774, 8.499, 24.317], [3.245, 4.414, 18.257], [9.728, 4.764, 19.662], [6.032, 0.438, 18.907], [7.8, 3.303, 21.05], [8.022, 4.396, 24.739], [7.955, 6.04, 21.124], [9.776, 9.973, 22.93], [9.196, 0.788, 15.485], [4.081, 3.346, 20.688], [6.273, 4.72, 22.925], [2.386, 8.054, 20.672], [8.673, 0.058, 12.991], [4.525, 7.201, 24.684], [2.772, 7.25, 22.73], [9.784, 7.252, 22.731], [4.22, 1.741, 16.638], [8.022, 5.835, 23.212], [3.534, 9.697, 16.247], [2.77, 4.722, 22.928], [8.023, 0.585, 23.217], [4.526, 9.643, 24.742], [8.022, 9.645, 24.742], [1.026, 9.648, 24.747], [2.87, 4.893, 20.202], [0.568, 1.161, 13.414], [8.583, 8.554, 20.009], [0.972, 0.651, 21.095], [8.138, 8.623, 16.722], [8.643, 2.463, 12.269], [2.543, 3.464, 15.247], [5.979, 4.002, 16.91], [10.477, 9.269, 14.273], [1.114, 4.954, 14.067], [4.697, 8.048, 13.176], [6.061, 8.276, 20.258], [2.817, 1.08, 14.744], [1.69, 7.677, 17.042], [0.632, 1.026, 11.058], [0.575, 8.578, 20.226], [1.264, 1.234, 16.438], [2.772, 6.796, 19.265], [5.836, 9.042, 14.871]]}, "structure_after_r2SCAN": {"cell_angstrom": [10.5, 10.5, 30.0], "elements": "Si Si Si O O Si O Si O O O O O Si O Si O Si O O O Si O O Si O O O O O Si Si Si O Si Si O Si O O O O Si O Si O O O O O Si Si O O O Si Si O O O Si O O Si O O O O O O O O O O Hf O Hf Hf Hf O O Hf O O O O O O Hf Hf O Hf Hf O O Hf Hf O O Hf Hf Hf O O O Hf O Hf O Hf Hf O O O O O Hf O O Hf O O O O O O O O O O Hf O O O O O Hf O O Hf O O O Hf O O O Ra O O Ra O La La Ra La Ra La O O O O", "tags": "011111111000010101011101111100100011001111100111110000000001000010010111211122221121122112212122121221212111221211121122111121211211222121222221111111111111111111", "positions_angstrom": [[6.223, 4.49, 6.622], [5.917, 4.45, 9.652], [8.462, 3.832, 11.3], [4.052, 2.669, 12.373], [6.528, 7.069, 12.404], [1.465, 5.621, 10.765], [1.075, 4.93, 9.323], [0.072, 8.22, 13.088], [8.357, 5.062, 12.344], [4.187, 0.811, 5.971], [7.568, 8.087, 6.073], [6.368, 3.982, 8.15], [7.666, 4.291, 5.874], [4.766, 9.093, 15.936], [9.73, 7.758, 7.554], [4.744, 1.183, 12.097], [4.166, 2.169, 8.165], [7.771, 1.169, 12.069], [9.373, 4.705, 7.808], [0.427, 4.132, 17.218], [1.357, 7.399, 13.56], [9.826, 0.462, 13.983], [4.89, 8.663, 6.426], [2.747, 4.918, 11.542], [8.07, 6.669, 12.141], [7.044, 3.77, 10.568], [3.998, 10.617, 12.999], [6.456, 9.014, 10.549], [3.679, 10.112, 8.265], [10.27, 10.38, 7.282], [7.165, 10.144, 9.53], [9.988, 9.17, 8.295], [6.169, 7.696, 6.882], [6.127, 0.39, 8.446], [6.684, 7.413, 10.04], [3.347, 3.481, 11.107], [9.416, 6.224, 5.524], [9.2, 7.764, 6.019], [9.59, 3.425, 10.138], [2.157, 2.533, 10.607], [-0.532, 6.277, 15.699], [0.201, 8.79, 11.518], [1.491, 8.642, 10.454], [8.571, 9.499, 8.972], [10.389, 3.931, 8.821], [5.778, 6.041, 9.974], [7.762, 0.822, 10.488], [4.512, 3.81, 10.051], [0.257, 5.505, 11.759], [8.193, 6.976, 10.508], [9.216, 4.729, 6.178], [3.746, 9.859, 6.644], [6.428, 7.874, 8.505], [5.076, 3.48, 6.016], [2.205, 9.547, 6.104], [0.645, 10.102, 5.948], [0.906, 2.618, 6.279], [0.977, 9.071, 8.916], [0.717, 1.18, 5.476], [2.038, 7.132, 10.433], [3.995, 2.358, 6.545], [5.842, 6.102, 6.583], [2.51, 2.918, 6.153], [4.596, 0.791, 8.928], [4.665, 0.93, 10.505], [0.59, 2.769, 7.899], [10.373, 3.712, 5.602], [2.364, 9.886, 10.893], [10.183, 8.895, 5.253], [9.138, 7.434, 13.077], [6.278, 1.326, 12.592], [4.023, 7.755, 15.35], [9.74, 5.479, 22.651], [7.952, 1.287, 20.767], [9.374, 5.442, 17.44], [5.396, 9.307, 17.393], [0.992, 1.344, 22.944], [6.24, 9.253, 24.04], [2.736, 4.006, 24.043], [6.24, 10.726, 22.651], [8.444, 3.768, 16.644], [9.8, 3.744, 20.526], [6.24, 2.754, 22.458], [2.725, 2.083, 18.445], [3.349, 10.092, 19.308], [4.488, 2.709, 24.416], [0.99, 2.714, 24.416], [1.396, 4.116, 20.273], [6.584, 5.618, 19.9], [9.74, 4.008, 24.043], [2.742, 10.729, 22.657], [9.732, 7.554, 20.05], [6.237, 4.005, 24.042], [7.23, 6.29, 18.108], [0.99, 7.962, 24.416], [9.743, 9.257, 24.045], [2.354, 3.531, 17.012], [2.74, 2.757, 22.457], [4.687, 6.553, 20.642], [4.49, 1.342, 22.942], [4.488, 6.591, 22.936], [9.7, 10.932, 19.804], [6.243, 8.003, 22.454], [6.074, 3.95, 18.886], [7.986, 2.71, 24.414], [9.818, 2.225, 16.96], [9.885, 7.468, 18.06], [2.707, 2.49, 20.399], [7.991, 7.96, 24.41], [0.989, 6.596, 22.94], [6.272, 2.505, 20.228], [0.986, 5.156, 24.469], [9.62, 2.508, 19.029], [9.755, 10.854, 17.812], [4.534, 1.486, 20.883], [4.489, 5.151, 24.464], [4.198, 0.746, 17.831], [1.147, 6.842, 20.839], [9.746, 2.759, 22.459], [2.741, 9.255, 24.043], [3.167, 5.048, 17.939], [9.687, 5.427, 19.468], [5.91, 1.245, 18.622], [7.756, 4.07, 20.712], [7.988, 5.152, 24.465], [7.944, 6.838, 20.839], [9.742, 10.729, 22.656], [9.146, 1.129, 15.238], [4.002, 4.008, 20.387], [6.239, 5.476, 22.651], [2.354, 8.713, 20.366], [8.694, 0.096, 12.814], [4.492, 7.958, 24.409], [2.739, 8.006, 22.456], [9.751, 8.008, 22.457], [4.067, 2.351, 16.359], [7.989, 6.591, 22.938], [3.55, 10.233, 16.005], [2.737, 5.479, 22.654], [7.99, 1.341, 22.943], [4.492, 10.399, 24.468], [7.989, 10.401, 24.468], [0.992, 10.405, 24.473], [2.869, 5.588, 19.876], [0.554, 1.242, 13.215], [8.579, 9.256, 19.687], [0.859, 1.468, 20.832], [8.13, 9.03, 16.785], [8.623, 2.539, 12.255], [2.356, 4.015, 14.983], [5.849, 4.467, 16.453], [10.396, 9.426, 14.215], [0.53, 5.159, 14.147], [4.648, 8.334, 13.166], [6.066, 9.282, 20.179], [2.742, 1.602, 14.599], [1.549, 8.199, 16.678], [0.648, 0.999, 10.929], [0.552, 9.332, 20.057], [1.144, 1.852, 16.189], [2.7, 7.476, 18.943], [5.899, 9.291, 14.772]]}, "run_times": ["melt and quench of 2 cells with the learned potential PET-MAD, 64 runs (162 atoms): 2,928 to 5,736 s each on 4 vCPUs (AMD EPYC, Intel Xeon).", "r²SCAN relaxation, 128 runs (162 atoms): 255 to 2,929 s each on 16 vCPUs (AMD EPYC, Intel Xeon).", "HSE06 single point, 4 runs (162 atoms): 498 to 577 s each on 16 vCPUs (AMD EPYC)."]}